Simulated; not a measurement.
{"material": "Fm-3m Yb(110) on P4/mmm NbRu(101)", "family": "joints between two conductors", "design": {"substrate": "NbRu", "film": "Yb", "fit": 1}, "method": "One abrupt interface between two stoichiometric slabs in vacuum, at 0 K, with the film strained to the substrate. Indices are on the axes of each space group's standard setting. Each crystal was relaxed beforehand in r²SCAN+rVV10 in VASP. The learned potential PET-MAD ranked its faces and endings, and with D3 chose the arrangement, and but for magnetic metals and some other magnets set the film's thinning and inner displacements and each slab's far face, which DFT holds as they are. r²SCAN+rVV10 in our DFT code (PAW, 480 eV, dipole correction) relaxed up to 6 Å on each side of the interface, and the same atoms of each slab alone, for up to three pairs of endings. The values are those of the pair with the highest work of separation less the cost of its two cuts, which is the potential's less what the bare slabs gain in DFT.", "check_against_measurements": {"summary": "The works were compared with published values for 30 pairs. The 6 pairs of solid elements, whose values rest on estimated surface energies, were 0.27 J/m² off (root mean square), but the 24 of a metal on a carbide, nitride or boride, mostly measured as liquid drops and then raised by 28% (the median by which the solid metals' calculated surface energies exceed their liquids' measured surface tensions), were 1.3 J/m² too high on average, and their differences hardly beat predicting none (1.15 against 1.26 J/m²). The work functions of 41 faces, nearly all of elements, were 0.31 eV off, and 0.11 eV too low on average. Works between other compounds, and the distance, are unchecked. About a fifth of the library was added after this comparison: most of its magnets, ordered alloys and semimetals, every crystal of over 24 atoms, and those with Pr, Nd or a noble gas.", "properties": {"work of separation": {"bar": "missed, with an error in a change of 1.18 J/m², against a bar of 0.45 and 1.44 for predicting no change", "least_change_taken_as_resolved": "1.45 J/m²"}, "contact potential": {"bar": "missed, with an error in a change of 0.41 eV, against a bar of 0.30 and 0.82 for predicting no change", "least_change_taken_as_resolved": "0.45 eV"}}}, "warnings": ["Nothing tests how far the two crystals would react in time, or whether this interface could be grown. Other faces, endings or oxygen contents can give very different values."], "caution": "Some of these results are doubtful; see the notes after them.", "substrate": {"formula": "NbRu", "space_group": "P4/mmm", "lattice_lengths_A": [3.039, 3.039, 3.399], "face": "(101)", "cells_in_the_ending": 1, "outer_planes_before_relaxing": "NbRu, NbRu at 2.3 Å", "on_the_relaxed_bare_face": "each element's outermost atom lies at a depth of 0.0 Å for Nb and 0.2 Å for Ru", "bare_work_function_eV": 4.47}, "film": {"formula": "Yb", "space_group": "Fm-3m", "lattice_lengths_A": [5.35, 5.35, 5.35], "face": "(110)", "cells_in_the_ending": 1, "outer_planes_before_relaxing": "Yb, Yb at 1.9 Å", "note": "The lattice lengths are the unstrained crystal's, and the bare levels the strained film's.", "bare_work_function_eV": 2.83}, "fit": "2 cells of Yb(110) on 3 of NbRu(101), with [001] along [1-1-1], in 41.6 Å² and 50 atoms; the film is strained by +4.4% and −1.6% in the plane and −0.7% along its normal", "values": {"work_of_separation_J_per_m2": 2.57, "shortest_distance_across_A": 2.75, "contact_potential_eV": -1.65}, "standard_errors": {}, "definitions": {"work_of_separation_J_per_m2": "The energy to part the interface into two relaxed slabs, with the film still strained.", "shortest_distance_across_A": "The shortest distance between an atom of the substrate and one of the film.", "contact_potential_eV": "The film's work function less the substrate's, on the bare faces that join."}, "search": ["the learned potential PET-MAD, with D3's dispersion, relaxed 32 placings, and has a work of separation of 2.18 J/m² for this one", "NbRu ends, before relaxing and in one cell of its face, in NbRu, NbRu at 2.3 Å", "the potential has no spin, and was given Ca in place of Yb"], "other_endings": [], "bonding": "shortest distance across 2.75 Å (Yb–Ru, the film's atom first); contacts within 1.17 times their covalent radii and 0.7 Å of both atoms' shortest: Yb–Ru 9.6 per nm² at 2.75–3.26 Å, Yb–Nb 12.0 per nm² at 2.85–3.39 Å", "structure": {"cell_A": [[3.039, 4.559, 0.0], [-6.077, 4.559, 0.0], [0.0, 0.0, 38.4]], "symbols": "Nb Ru Nb Ru Nb Ru Nb Ru Nb Ru Nb Ru Nb Ru Nb Ru Nb Ru Nb Ru Nb Ru Nb Ru Nb Ru Nb Ru Nb Ru Nb Ru Nb Ru Nb Ru Yb Yb Yb Yb Yb Yb Yb Yb Yb Yb Yb Yb Yb Yb", "substrate_atoms": 36, "positions_from_the_learned_potential_A": [[-3.04, 7.66, 6.68], [-1.51, 5.39, 6.91], [-3.04, 5.38, 8.98], [-1.52, 7.67, 8.89], [-3.04, 7.6, 11.22], [-1.52, 5.32, 11.22], [-3.05, 4.75, 13.4], [-1.53, 7.01, 13.63], [-3.04, 6.98, 15.78], [-1.54, 4.72, 15.78], [-3.07, 4.77, 18.28], [-1.48, 7.01, 17.9], [0.0, 3.11, 6.68], [-4.55, 5.39, 6.91], [0.0, 0.82, 8.98], [1.52, 3.11, 8.89], [-0.0, 3.04, 11.22], [-4.56, 5.32, 11.22], [-0.0, 0.19, 13.4], [1.52, 2.44, 13.61], [-0.0, 2.44, 15.72], [-4.55, 4.71, 15.79], [-0.05, 0.22, 18.0], [1.56, 2.46, 17.87], [-3.04, 3.11, 6.68], [1.53, 5.39, 6.91], [0.0, 5.38, 8.98], [-1.52, 3.11, 8.89], [-3.04, 3.04, 11.22], [1.52, 5.32, 11.22], [-0.02, 4.76, 13.4], [-1.54, 2.45, 13.61], [-3.06, 2.46, 15.78], [1.51, 4.72, 15.74], [-0.09, 4.63, 17.98], [-1.49, 2.42, 17.83], [1.52, 5.22, 31.72], [-1.52, 4.08, 29.79], [1.52, 5.22, 27.87], [-1.51, 4.08, 25.87], [1.46, 5.28, 23.74], [-2.24, 4.7, 22.06], [0.39, 6.35, 20.35], [-1.52, 7.5, 31.72], [-4.56, 6.36, 29.79], [-1.52, 7.5, 27.87], [-4.55, 6.36, 25.87], [-1.6, 7.56, 24.14], [0.56, 2.45, 20.59], [-2.46, 7.96, 20.57]], "relaxed_positions_A": [[-3.04, 7.66, 6.68], [-1.51, 5.39, 6.91], [-3.04, 5.38, 8.98], [-1.52, 7.67, 8.89], [-3.04, 7.6, 11.22], [-1.52, 5.32, 11.22], [-3.07, 4.75, 13.38], [-1.55, 7.01, 13.63], [-3.08, 6.97, 15.75], [-1.58, 4.7, 15.77], [-3.13, 4.7, 18.14], [-1.54, 7.0, 17.87], [0.0, 3.11, 6.68], [-4.55, 5.39, 6.91], [0.0, 0.82, 8.98], [1.52, 3.11, 8.89], [0.0, 3.04, 11.22], [-4.56, 5.32, 11.22], [-0.03, 0.19, 13.37], [1.5, 2.45, 13.63], [-0.04, 2.44, 15.71], [-4.6, 4.7, 15.78], [-0.15, 0.22, 18.01], [1.51, 2.43, 17.87], [-3.04, 3.11, 6.68], [1.53, 5.39, 6.91], [0.0, 5.38, 8.98], [-1.52, 3.11, 8.89], [-3.04, 3.04, 11.22], [1.52, 5.32, 11.22], [-0.03, 4.75, 13.36], [-1.55, 2.45, 13.62], [-3.1, 2.41, 15.73], [1.48, 4.7, 15.75], [-0.12, 4.65, 18.06], [-1.56, 2.44, 17.82], [1.97, 5.0, 30.6], [-1.07, 3.86, 28.66], [1.97, 5.0, 26.74], [-1.06, 3.86, 24.74], [1.87, 5.03, 23.15], [-2.23, 4.9, 21.39], [0.51, 6.41, 20.33], [-1.07, 7.28, 30.6], [-4.11, 6.14, 28.66], [-1.07, 7.28, 26.74], [-4.1, 6.14, 24.74], [-1.09, 7.36, 23.46], [0.65, 2.56, 20.59], [-2.31, 8.14, 20.44]], "largest_force_eV_per_A": 0.065}, "notes_on_the_results": {"warnings": ["The joined cell has rearranged, moving an atom of Yb in Yb by 2.4 Å, and another search could end elsewhere.", "In the joined cell, through much of the slab of Yb, some distances between neighbours have changed by about 0.4 Å beyond any strain, so it may no longer have the structure that is named."]}, "run_times": ["structure search with the learned potential PET-MAD and D3 (50 atoms): 95 s on 16 vCPUs (AMD EPYC).", "r²SCAN+rVV10 relaxation of a slab in our DFT code, 2 runs (14 to 50 atoms): 1,131 to 1,204 s each on 16 vCPUs (AMD EPYC, Intel Xeon).", "r²SCAN+rVV10 single point of a slab in our DFT code, 2 runs (14 to 50 atoms): 64 to 354 s each on 16 vCPUs (AMD EPYC).", "r²SCAN+rVV10 relaxation of a slab in our DFT code (36 atoms): 44 s on 16 vCPUs (AMD EPYC).", "r²SCAN+rVV10 single point of a slab in our DFT code (36 atoms): 30 s on 16 vCPUs (AMD EPYC)."]}